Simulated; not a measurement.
{"formula": "Zr2AlSi", "space_group": "P2_1/m", "property": "Bader charges", "method": {"name": "r²SCAN, with Bader's analysis of the density", "program": "our DFT code", "known_error": "In our tests on over 100 crystals, our DFT code's and VASP's mean charges of an element differed by 0.01 e in the median, and by about 0.3 e at most, in perchlorates, where our DFT code's match a calculation with all the electrons."}, "notes": ["A Bader charge is not an oxidation state: in a salt it's usually smaller, and in an alloy it also counts how the atoms share the space.", "Our own script averages the atoms' charges, and gives any maximum of the density on a bond between two like atoms of a non-metal or metalloid to those atoms.", "Electrons between the atoms, as in an electride, count as an atom's unless the density has a maximum there."], "structure": {"cell": {"a": 5.445, "b": 3.822, "c": 7.702, "beta": 110.23}, "sites": [["Zr", "2e", 0.2012, 0.25, 0.4221], ["Zr", "2e", 0.7274, 0.25, 0.933], ["Al", "2e", 0.624, 0.25, 0.2887], ["Si", "2e", 0.1382, 0.25, 0.7916]], "relaxed_in": "r²SCAN", "starting_structure": "a calculated one from the Alexandria database"}, "values": {"mean_charges_e": {"Zr": 1.24, "Al": -0.15, "Si": -2.33}, "mean_basin_volumes_Å3": {"Zr": 16.4, "Al": 17.1, "Si": 25.4}}, "ground_state": {"method": "r²SCAN", "program": "our DFT code", "energy_above_hull_meV_per_atom": 23, "magnetic_order": "none"}, "run_times": {"this_property": ["Our DFT code, r²SCAN single point with Bader charges (8 atoms, 616 k-points): 10 s on 16 vCPUs (AMD EPYC)."]}}